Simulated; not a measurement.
{"fragment": "SiH3Cl", "formula": "SiH3Cl", "covered_by": "W*, 23 in the cell, or 18.5 a nm²", "face": "tetragonal WSi₂(112)", "about": "Part of a network of reactions for the thermal atomic layer deposition of WSi2 on itself. The slab was cut from the crystal at rev-vdW-DF2's lattice (a = 3.226, c = 7.858 Å), and is 8.4 Å thick, with its lowest 57% of atoms held and Si outermost. In rev-vdW-DF2 it had the lowest surface energy of 19 endings of 9 low-index faces that aren't polar, each in its smallest cell, at chemical potentials midway between those of the film's equilibria with its two neighbouring solids. In rev-vdW-DF2's tests of this slab with Cl, CO and an adatom, a finer k-mesh than the energies' moved an energy of adsorption by up to 0.005 eV (0.3%), a wider cell (where the site was the same) by 0.04 eV (2.4%), and more held layers by 0.09 eV (5.5%), where the percentages are of those energies' mean size. Its outer atoms shift off their symmetric places, in patterns that lie within 0.02 eV a cell of one another. The film is taken to be this form of the crystal, though it may grow in another, or be amorphous.", "method": "Plane-wave PAW DFT in our DFT code. rev-vdW-DF2 made the structures and vibrations, from starts that learned potentials proposed, and r²SCAN+rVV10, optB88-vdW and RPBE are single points on those structures. optB88-vdW is close kin to rev-vdW-DF2, so their agreement shows little. RPBE has no dispersion, so it binds large fragments too weakly, to the slab and to each other. A star marks what is adsorbed. Energies are electronic, with no zero-point energy unless they say so. PET-MAD ran with D3 dispersion. The slab is W24Si60, with its lowest 48 atoms held, in a cell of 1.24 nm² by 27.5 Å, with a dipole correction. Its k-mesh is 2×2 shifted for structures and 3×3 for energies, which are extrapolated from a Gaussian smearing of 0.2 eV. Each energy had a search for lower electronic states. rev-vdW-DF2's also tested for a magnet, and the other methods have spin only where it found one. In a bond or a structure the slab's atoms are marked (s) and the layer's (l), and z is from the slab's highest atom under the layer alone. Atoms count as bonded within 1.22 times the sum of their covalent radii plus 0.1 Å, and hollows of different stacking aren't told apart. The layer serves as the surface. Its atoms stay near their places in the lowest arrangement found in which all touch the slab, and none of the slab's moves by over about 1.8 Å. Each energy is taken against that layer alone. Whatever the equation names is added to the whole layer. Whether such a layer would form, or last at a process's temperature, isn't tested here.", "the_layer_alone_in_rev-vdW-DF2": {"copies_by_their_bonds": {"W to 1 Si": 8, "W to 5 Si and 2 W": 5, "W to 2 Si": 4, "W to 3 Si and 1 W": 3, "W to 2 Si and 1 W": 2, "W to 5 Si and 1 W": 1}, "contacts_of_bonding_length_between_copies": {"W–W": 73}}, "known_errors": ["Against 9 binding energies of H, O and small molecules on Ru, Rh and Ir, derived from measurements, the mean absolute error was 0.33 eV (29% of the mean size) in rev-vdW-DF2, 0.49 (43%) in r²SCAN+rVV10, 0.33 (29%) in optB88-vdW and 0.29 (25%) in RPBE. In rev-vdW-DF2, all of them were too strong. RPBE's error is mostly that of NH₃ and two alkanes, which it binds too weakly or not at all. In rev-vdW-DF2, 7 differences between them of over 0.2 eV (0.61 on average) were 25% off, and 100% had the right sign. So rev-vdW-DF2 missed our pass mark (0.2 eV and 25%, with differences under 50% off and 85% right in sign). Trends between faces are barely tested. No measured case had a halogen, a precursor or a large ligand, or was on Mo or a compound.", "That check is of clean faces. Among spectators only two values were checked, water's binding among O on Ru and CO's barrier to burning among O on Rh (with 0.44 of a layer, against the measured 0.5), and the mean absolute error was 0.18 eV (20% of the mean size) in rev-vdW-DF2, 0.33 (37%) in r²SCAN+rVV10, 0.18 (21%) in optB88-vdW and 0.27 (30%) in RPBE. These are too few for a pass.", "A lower arrangement may exist. A fragment that is no step's reactant has seldom had such a start.", "Of 161 random states and tops on covered faces, a search twice as long from another seed found one lower by over 0.1 eV for 29 (18%), by 1.12 eV at most, and only a higher one for 25. It found one for 1 of the 2 that had none.", "In 14 random cases with no spin in the narrower cells, VASP's r²SCAN+rVV10 gave the saddles' heights over their two ends within 0.008 eV of this program's on average (1.0% of their mean size), and 0.04 eV at worst."], "search": "The learned potential PET-MAD relaxed 40 starts, and then 16 changes to the lowest. The starts brought the free molecule down onto the layer, and as that could bond its centre to the surface, 24 more were docked. Another learned potential relaxed the lowest again, with more starts. DFT relaxed 3 of the proposed structures.", "run_times": ["a search for a fragment's layers with the learned potential PET-MAD (112 atoms): 5,081 s on 16 vCPUs (AMD EPYC).", "anneals by molecular dynamics, and relaxations with a learned potential, and not DFT (107 atoms): 39 s on one shared H100.", "relaxations with a learned potential, and not DFT, 2 runs (107 to 112 atoms): 2 to 19 s each on one shared H100.", "rev-vdW-DF2 relaxation of a slab in our DFT code, 7 runs (107 to 112 atoms): 163 to 587 s each on 16 vCPUs (AMD EPYC, Intel Xeon).", "rev-vdW-DF2 single point on a slab in our DFT code, with a search for lower electronic states, 3 runs (107 atoms): 27 to 498 s each on 16 vCPUs (AMD EPYC).", "a search for a fragment's poses with the learned potential PET-MAD (112 atoms): 699 s on 16 vCPUs (AMD EPYC).", "r²SCAN+rVV10 single point on a slab in our DFT code, with a search for lower electronic states (107 atoms): 396 s on 16 vCPUs (Intel Xeon).", "optB88-vdW single point on a slab in our DFT code, with a search for lower electronic states (107 atoms): 53 s on 16 vCPUs (AMD EPYC).", "RPBE single point on a slab in our DFT code, with a search for lower electronic states (107 atoms): 47 s on 16 vCPUs (AMD EPYC)."]}